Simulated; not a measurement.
{"formula": "Mg2Ni2Al", "space_group": "C2/c", "property": "relaxed structure and formation energy", "method": {"name": "r²SCAN", "program": "dft", "known_error": "On alloys and other crystals with few anions or none in our tests, it missed measured formation enthalpies by 0.05 eV per atom and volumes by 1.5% on average. Its competing phases and elements may have used any of our builds. Put on one zero, their energies agreed within 0.13 meV per atom in nine of ten, but about one magnetic run in fifty ended in another state."}, "notes": ["A learned potential took the relaxation's first steps, and DFT finished it. No distortion of lower symmetry was looked for, except any that an order of spins or orbitals brings, so the crystal may be unstable against one.", "The hull is built from a list of measured and predicted phases of these elements, in the same method. Most of those were relaxed by a learned potential and then loosely by DFT, which in a few left the potential's cell as it was.", "In our tests the cohesive energies of 22 transition metals missed by 0.4 eV per atom on average, and a compound carries its elements' errors in proportion.", "The states at the Fermi level are averaged over about 0.1 eV.", "The formation energy is relative to hcp Mg, ferromagnetic fcc Ni and fcc Al.", "Our list of phases has no other structure of this formula, so none was compared."], "values": {"formation_energy_eV_per_atom": -0.269, "energy_above_hull_meV_per_atom": 94, "cohesive_energy_eV_per_atom": 3.53, "band_gap_eV": 0.0, "states_at_fermi_level_per_eV_per_atom": 0.33, "unenhanced_sommerfeld_coefficient_mJ_per_K2_per_mol_of_atoms": 0.79, "density_g_per_cm3": 4.22, "volume_Å3_per_atom": 15.19, "magnetic_order": "none", "dimensions_of_bonding": 3, "is_polar": false, "nearest_neighbours_Å": {"Ni–Al": 2.33, "Mg–Ni": 2.71}, "neighbours": {"Mg": "6 Ni at 2.71 to 2.78 Å, 4 Al (1 at 2.99, 1 at 3.01 and 2 at 3.02 Å) and 5 Mg at 3.20 to 3.31 Å", "Ni": "2 Al at 2.33 and 2.35 Å, 2 Ni at 2.34 and 2.75 Å and 6 Mg at 2.71 to 2.78 Å", "Al": "4 Ni (2 at 2.33 and 2 at 2.35 Å) and 8 Mg (2 at 2.99, 2 at 3.01 and 4 at 3.02 Å) [distorted icosahedron]"}, "shortest_distances_of_other_pairs_Å": {"Al–Al": 3.79}, "lowest_mixture_of_other_formulas": [{"formula": "Mg3Ni2Al", "space_group": "Fd-3m", "share_of_atoms": 0.6, "formation_energy_eV_per_atom": -0.319, "structure_is_by_analogy": true}, {"formula": "Mg2Ni3Al", "space_group": "P6_3/mmc", "share_of_atoms": 0.3, "formation_energy_eV_per_atom": -0.345, "structure_is_from": "OQMD"}, {"formula": "NiAl", "space_group": "Pm-3m", "share_of_atoms": 0.1, "formation_energy_eV_per_atom": -0.676, "structure_is_from": "the Materials Project"}], "energy_above_that_mixture_meV_per_atom": 94}, "structure": {"cell": {"a": 8.835, "b": 5.032, "c": 7.043, "beta": 103.99}, "sites": [["Mg", "8f", 0.1509, 0.1404, 0.1492], ["Ni", "8f", 0.1337, 0.359, 0.5021], ["Al", "4e", 0, 0.6394, 0.25]], "relaxed_in": "r²SCAN", "before_relaxation": {"source": "a guess, made by putting other elements into a known structure and scaling its cell", "space_group": "C2/c", "cell": {"a": 9.02, "b": 5.118, "c": 7.14, "beta": 104.02}, "sites": [["Mg", "8f", 0.1523, 0.1371, 0.1508], ["Ni", "8f", 0.1325, 0.36, 0.501], ["Al", "4e", 0, 0.6509, 0.25]]}}, "notes_on_the_results": {"notes": ["No lower state came from starting with parallel spins."]}, "run_times": {"relaxation_and_ground_state": ["The learned potential PET-OMat, first guess at the structure, which DFT may not use (10 atoms): 10 s on 4 vCPUs (Intel Xeon).", "r²SCAN single point, 2 runs (10 atoms): 13 s (200 k-points, light settings) and 19 s (72 k-points, spin-polarised) on 4 vCPUs (Intel Xeon).", "r²SCAN single point, 3 runs (10 atoms): from 4 s (200 k-points, spin-polarised, light settings) to 5 s (600 k-points) on 16 vCPUs (AMD EPYC), summing to 13 s.", "r²SCAN relaxation (10 atoms, 240 k-points, 5 steps): 6 s on 16 vCPUs (AMD EPYC).", "r²SCAN single point with band energies (10 atoms, 300 k-points, bands at 447 k-points): 18 s on 16 vCPUs (Intel Xeon).", "Together these used 13 vCPU-minutes."]}}